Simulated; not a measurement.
{"formula": "ZnTa2O6", "space_group": "Imm2", "property": "orbital make-up of the electronic states", "method": {"name": "r²SCAN, with Löwdin's projections of the states", "program": "our DFT code", "known_error": "In our tests on 61 crystals, our DFT code and VASP agreed within 0.05 eV on a centre and 1 point on a share nine times in ten, but another choice of orbitals often changes a share by 10 to 60% of itself, and typically moves a centre by 0.1 eV, or by 0.3 for an early metal's d and 0.7 for a metal's p."}, "notes": ["Our DFT code projects the states on free atoms' orbitals, made orthogonal by Löwdin's method, and our own script averages over energy, so counts and shares are approximate.", "A shell's centre is the mean energy of the middle 80% of its filled states, over all its element's atoms, and its marks are the means around their 10% and 90% points. Its count includes its share of the bonds, so a formally empty shell has one too.", "What a shell has below the lowest energy that is counted, as in the 2s bands of N, O and F, is left out, so its count can be short.", "In our tests against measurement (in arXiv:1505.05245 and arXiv:2007.11150), r²SCAN put the d states of Zn and Cd 1.6 to 3.2 eV too high.", "Energies are from the valence-band top, and states are counted down to −12 eV, or −17 for Zn 3d. A shell may have gaps between its marks, so its centre is a mean and needn't be a level. Weight in a distant band can pull a mark far out, and the centre too.", "The shares of the highest filled and the lowest empty state are means over any states that are degenerate with them. Those within 0.3 eV can differ, since a flatter band nearby can outweigh that state.", "The rest of the states lies in shells that aren't named, such as most elements' outer s, or in no orbital, as between the atoms. Most metals' empty p shells aren't projected on, so their neighbours' counts and shares take in part of that weight.", "These states are calculated without spin–orbit coupling, which would split Ta 5d.", "The remaining notes are on the crystal's structure and ground state.", "In a wide-gap oxide of Ti, V, Nb, Ta, Mo or W, the gap in r²SCAN is typically 0 to 15% below the measured edge of absorption, by our tests."], "values": {"filled_shells": {"Zn 3d": {"electrons_per_atom": 9.9, "centre_eV": -4.61, "lower_mark_eV": -5.5, "upper_mark_eV": -2.5}, "Ta 5d": {"electrons_per_atom": 2.3, "centre_eV": -3.93, "lower_mark_eV": -5.7, "upper_mark_eV": -1.6}, "O 2p": {"electrons_per_atom": 5.0, "centre_eV": -2.59, "lower_mark_eV": -5.3, "upper_mark_eV": -0.6}}, "shares_within_0.3_eV_of_the_valence_band_top_percent": {"O 2p": 93, "Zn 3d": 5, "Ta 5d": 1, "the rest": 1}, "shares_within_0.3_eV_of_the_conduction_band_bottom_percent": {"Ta 5d": 94, "O 2p": 5, "the rest": 1}, "shares_of_the_highest_filled_state_percent": {"O 2p": 95, "Zn 3d": 4, "Ta 5d": 1, "the rest": 1}, "shares_of_the_lowest_empty_state_percent": {"Ta 5d": 99, "O 2p": 1}}, "structure": {"cell": {"a": 5.625, "b": 7.483, "c": 5.152}, "sites": [["Zn", "2a", 0, 0, 0], ["Ta", "4d", 0, 0.2562, 0.468], ["O", "2a", 0, 0, 0.6196], ["O", "2b", 0, 0.5, 0.352], ["O", "8e", 0.2277, 0.1842, 0.1815]], "relaxed_in": "r²SCAN", "starting_structure": "a calculated one from the Alexandria database"}, "ground_state": {"method": "r²SCAN", "program": "our DFT code", "energy_above_hull_meV_per_atom": 47, "magnetic_order": "none"}, "notes_on_the_results": {"notes": ["The remaining notes are on the crystal's structure and ground state.", "The crystal lies 47 meV per atom above another structure of this formula, a measured one (COD 2002311) in space group Pbcn."]}, "run_times": {"this_property": ["Our DFT code, r²SCAN single point with density of states (9 atoms, 6×6×6 k-mesh, 13×13×13 k-mesh for the density of states): 18 s on 16 vCPUs (AMD EPYC)."]}}